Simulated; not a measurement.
{"formula": "AgSe", "space_group": "P-1", "property": "refractive index and optical absorption", "method": {"name": "r²SCAN by independent particles, moved to HSE06's gap, without excitons, local fields, phonons or spin–orbit coupling", "program": "dft", "known_error": "In our tests on 54 crystals with direct gaps over 1.2 eV, it missed the refractive index measured below the gap by 3% on average, while Abbe numbers were about a quarter too high, and absorption near the edge was often only half the measured."}, "notes": ["The onsets share the error of HSE06's gap. In our tests on 80 compounds of Cu or Ag, HSE06 missed the measured gap by 0.35 eV on average, and was usually too narrow.", "Coordinates of k are in the reciprocal axes of the conventional cell.", "The remaining notes are on the crystal's structure and ground state.", "r²SCAN puts Cu's and Ag's filled d levels too high, so such a compound's gap is typically 0.6 to 1.1 eV too narrow, and can close."], "caution": "Some of these results are doubtful; see the notes after them.", "values": {"refractive_index_at_long_wavelengths": 3.37, "electronic_permittivity": 11.3, "refractive_index_at_589_nm": 3.56, "refractive_index_at_589_nm_by_polarisation": {"at 13° from c": 2.73, "at 30° from a": 3.38, "at 24° from b": 4.4}, "birefringence_at_long_wavelengths": 0.939, "birefringence_at_589_nm": 1.669, "abbe_number": null, "onset_of_direct_absorption_at_1_per_μm_eV": 0.86, "onset_above_band_gap_eV": 0.22, "onset_of_direct_absorption_at_10_per_μm_eV": 1.33, "direct_absorption_at_589_nm_per_μm": 18, "efficiency_of_an_ideal_solar_cell_0.5_μm_thick_by_direct_absorption_percent": 17.0}, "structure": {"cell": {"a": 4.363, "b": 5.879, "c": 7.733, "alpha": 98.41, "beta": 88.75, "gamma": 107.86}, "sites": [["Ag", "2i", 0.0339, 0.244, 0.4564], ["Ag", "2i", 0.1813, 0.8921, 0.1848], ["Se", "2i", 0.2824, 0.763, 0.8189], ["Se", "2i", 0.3792, 0.3736, 0.7356]], "relaxed_in": "r²SCAN", "starting_structure": "a calculated one from the Alexandria database"}, "ground_state": {"method": "r²SCAN", "program": "dft", "energy_above_hull_meV_per_atom": 51, "magnetic_order": "none"}, "notes_on_the_results": {"notes": ["Every transition is moved up by 0.47 eV, which makes the least direct gap 0.83 eV, as in HSE06. The band gap in HSE06 is 0.63 eV, and without phonons nothing is absorbed between the two.", "The transition across r²SCAN's least direct gap, at a point near k = (0.35, −0.53, 0.54), is weak: its Kane energy 2|p|²/m is 0.29 eV, as a mean over polarisations. The first transition at that point whose mean Kane energy is 1 eV or more lies 1.12 eV higher.", "Some polarisation reaches 1 per μm at 0.83 eV, and at 0.95 eV all of them do, a spread of 0.12 eV. The first polarisation lies at 18° from a and the last at 22° from c, 88° apart.", "Up to 8 eV, the mean ε₂, smoothed by 0.1 eV, has a peak of 11 at 2.9 eV.", "Light of 589 nm lies above the direct gap, so the index there is the real part of a complex one, which we haven't tested and which can change fast with the wavelength. The mean index rises by 0.1086 from 656 to 486 nm, for an Abbe number of 23.6, which doesn't count, since the crystal absorbs at or near those wavelengths.", "Sunlight (AM1.5G) offers 61.3 mA/cm² above the band gap of 0.63 eV, of which a film 500 nm thick on a mirror, with no reflection at its front, absorbs 51.8 by direct transitions. With only the radiative loss of a perfect absorber with that gap, a film's efficiency would be 17.0%. That is as uncertain as the absorption near the edge.", "The shift exceeds the gap that it corrects, so the strength of the absorption near the edge is uncertain. Local fields, which are strong in a molecule or a molecular ion, would lower the index most along its bonds, and can halve the birefringence.", "Spin–orbit coupling, which is left out, narrows the band gap by 0.06 eV, but hardly changes the least direct one.", "The remaining notes are on the crystal's structure and ground state.", "Another structure of this formula, one built by analogy with a form of AgTe, in space group Pnma, lies 17 meV per atom below the crystal."]}, "run_times": {"this_property": ["HSE06 single point with band energies, 4 runs (8 atoms, 90 k-points): from 26 s (bands at 9 k-points) to 96 s (bands at 14 k-points) on 16 vCPUs, summing to 3.0 min.", "HSE06 single point (8 atoms, 90 k-points): 33 s on 16 vCPUs (Intel Xeon).", "r²SCAN single point with independent-particle optics (8 atoms, 180 k-points, 106 bands, k·p interpolation between the k-points): 2.1 min on 4 vCPUs (Intel Xeon).", "r²SCAN single point with independent-particle optics (8 atoms, 180 k-points, 1 k-point for the optics, 11 empty bands): 58 s on 4 vCPUs (Intel Xeon).", "Together these used 69 vCPU-minutes."]}}